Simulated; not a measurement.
{"formula": "Mg6ZnVO8", "space_group": "P4/mmm", "property": "Bader charges", "method": {"name": "r²SCAN+U (U = 1 eV on V), with Bader's analysis of the density", "program": "our DFT code", "known_error": "In our tests on over 100 crystals, our DFT code's and VASP's mean charges of an element differed by 0.01 e in the median, and by about 0.3 e at most, in perchlorates, where our DFT code's match a calculation with all the electrons."}, "notes": ["Sites are numbered by element in the order of the structure's list, and are given only where an element's atoms differ by 0.05 e or more.", "A Bader charge is not an oxidation state: in a salt it's usually smaller, and in an alloy it also counts how the atoms share the space.", "Our own script averages the atoms' charges, and gives any maximum of the density on a bond between two like atoms of a non-metal or metalloid to those atoms.", "The remaining notes are on the crystal's structure and ground state.", "In our tests on oxides, the gap in r²SCAN with a U missed measured ones by 0.5 eV on average, and was about as often too wide as too narrow.", "r²SCAN+U can choose the wrong magnetic order, or give one to a crystal that really has none."], "structure": {"cell": {"a": 4.234, "c": 8.466}, "sites": [["Mg", "1a", 0, 0, 0], ["Mg", "1b", 0, 0, 0.5], ["Mg", "4i", 0, 0.5, 0.2488], ["Zn", "1c", 0.5, 0.5, 0], ["V", "1d", 0.5, 0.5, 0.5], ["O", "2e", 0, 0.5, 0.5], ["O", "2f", 0, 0.5, 0], ["O", "2g", 0, 0, 0.2499], ["O", "2h", 0.5, 0.5, 0.2474]], "relaxed_in": "r²SCAN+U (U = 1 eV on V)", "starting_structure": "a calculated one from the Materials Project"}, "values": {"mean_charges_e": {"Mg": 1.75, "Zn": 1.31, "V": 1.45, "O": -1.65}, "charges_of_unlike_sites_e": {"O1": -1.65, "O2": -1.6, "O3": -1.74, "O4": -1.63}, "mean_basin_volumes_Å3": {"Mg": 4.5, "Zn": 8.3, "V": 9.3, "O": 13.4}}, "ground_state": {"method": "r²SCAN+U", "program": "our DFT code", "energy_above_hull_meV_per_atom": 53, "magnetic_order": "antiferromagnetic"}, "run_times": {"this_property": ["Our DFT code, r²SCAN+U single point with Bader charges (32 atoms, 147 k-points, spin-polarised): 28 s on 16 vCPUs (AMD EPYC)."]}}